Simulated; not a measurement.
{"formula": "Zn2Pt3O8", "space_group": "C2/m", "property": "refractive index and optical absorption", "method": {"name": "r²SCAN by independent particles, moved to HSE06's gap, without excitons, local fields, phonons or spin–orbit coupling", "program": "dft", "known_error": "In our tests on 54 crystals with direct gaps over 1.2 eV, it missed the refractive index measured below the gap by 3% on average, while Abbe numbers were about a quarter too high, and absorption near the edge was often only half the measured."}, "notes": ["If p, d or f levels of Pt form a band edge, spin–orbit coupling mixes them, which can brighten a weak or forbidden transition, though not one that parity forbids, and can shrink the spread between polarisations.", "If this gap lies between the filled and the empty d levels of Pt, excitations within that shell can absorb light far below it.", "The onsets share the error of HSE06's gap. We have no test on such crystals, and in our tests on nine compounds of Pd, Pt or Ir without moments, none an oxide, fluoride or chloride, HSE06 missed the measured gap by 0.3 eV on average, either way.", "Coordinates of k are in the reciprocal axes of the conventional cell.", "The remaining notes are on the crystal's structure and ground state.", "The gap of an oxide of Zn, Cd, In or tetravalent Sn in r²SCAN is often half the real one."], "caution": "Some of these results are doubtful; see the notes after them.", "structure": {"cell": {"a": 9.559, "b": 6.022, "c": 5.319, "beta": 100.87}, "sites": [["Zn", "4i", 0.3056, 0, 0.9224], ["Pt", "2a", 0, 0, 0], ["Pt", "4h", 0, 0.2509, 0.5], ["O", "4i", 0.1049, 0, 0.3643], ["O", "4i", 0.3935, 0, 0.6225], ["O", "8j", 0.1224, 0.2273, 0.8569]], "relaxed_in": "r²SCAN", "starting_structure": "a calculated one from the Alexandria database"}, "values": {"refractive_index_at_long_wavelengths": 2.42, "electronic_permittivity": 5.88, "refractive_index_at_589_nm": 2.55, "refractive_index_at_589_nm_by_polarisation": {"at 5° from a": 2.38, "along b": 2.58, "nearly perpendicular to the ab plane": 2.67}, "birefringence_at_long_wavelengths": 0.256, "birefringence_at_589_nm": 0.294, "abbe_number": 14, "onset_of_direct_absorption_at_1_per_μm_eV": 2.99, "onset_above_band_gap_eV": 0.21, "onset_of_direct_absorption_at_10_per_μm_eV": 3.49, "direct_absorption_at_589_nm_per_μm": 0, "efficiency_of_an_ideal_solar_cell_0.5_μm_thick_by_direct_absorption_percent": 4.3}, "ground_state": {"method": "r²SCAN", "program": "dft", "energy_above_hull_meV_per_atom": 40, "magnetic_order": "none"}, "notes_on_the_results": {"notes": ["Every transition is moved up by 1.29 eV, which makes the least direct gap 2.93 eV, as in HSE06. The band gap in HSE06 is 2.79 eV, and without phonons nothing is absorbed between the two.", "The transition across r²SCAN's least direct gap, at a point near k = (0.75, 0, −0.47), is weak: its Kane energy 2|p|²/m is 0.06 eV, as a mean over polarisations. The first transition at that point whose mean Kane energy is 1 eV or more lies 2.39 eV higher.", "Some polarisation reaches 1 per μm at 2.95 eV, and at 3.24 eV all of them do, a spread of 0.29 eV. The first polarisation lies at 43° from a and the last at 24° from c, 82° apart.", "Up to 10 eV, the mean ε₂, smoothed, has a peak of 7.6 at 7.0 eV.", "Sunlight (AM1.5G) offers 3.2 mA/cm² above the band gap of 2.79 eV, of which a film 500 nm thick on a mirror, with no reflection at its front, absorbs 1.9 by direct transitions. With only the radiative loss of a perfect absorber with that gap, a film's efficiency would be 4.3%.", "Spin–orbit coupling, which is left out, widens the least direct gap by 0.07 eV, and may move the onsets by as much."]}, "run_times": {"this_property": ["HSE06 single point with band energies (13 atoms, 75 k-points, bands at 9 k-points): 29 s on 16 vCPUs (AMD EPYC).", "r²SCAN single point with independent-particle optics, 2 runs (13 atoms, 135 k-points): 21 s (1 k-point for the optics, 34 empty bands) and 6.1 min (50 empty bands) on 4 vCPUs (AMD EPYC).", "Together these used 34 vCPU-minutes."]}}